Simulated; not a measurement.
{"formula": "Ti5Ga2Sn", "space_group": "I4/mcm", "property": "plasma frequency and Fermi velocity", "method": {"name": "r²SCAN", "program": "The DFT code and BoltzTraP2 26.3.1", "known_error": "In our tests on 28 metals, its plasma frequencies missed the measured ones by 13% in the median and were mostly too high, most of all in the magnets Fe and FeSn, at 1.7 and 2.6 times the measured."}, "notes": ["BoltzTraP2 interpolated the bands from 520 irreducible k-points. The sums over the Fermi surface are at 300 K, without spin–orbit coupling. The plasma frequency is Drude's, unscreened. All electrons are taken to have one mean free path λ, which isn't calculated. Correlations that make electrons heavier are left out.", "These are the figures of the magnetic order that is given, and can change much with that order.", "The remaining notes are on the crystal's structure and ground state.", "r²SCAN can give a metal moments that are too large, or that the real one lacks, and can choose the wrong order."], "values": {"plasma_frequency_eV": 2.4, "rms_fermi_velocity_1e5_m_per_s": 2.36, "resistivity_times_mean_free_path_1e-16_ohm_m2": 21.6, "lowest_plasma_frequency_eV": 2.33, "highest_plasma_frequency_eV": 2.44, "resistivity_times_mean_free_path_along_best_axis_1e-16_ohm_m2": 20.5, "resistivity_times_mean_free_path_along_worst_axis_1e-16_ohm_m2": 24.3, "spin_polarisation_of_current_percent": 25}, "structure": {"cell": {"a": 6.866, "c": 11.857}, "sites": [["Ti", "4c", 0, 0, 0], ["Ti", "16l", 0.1626, 0.6626, 0.1486], ["Ga", "8h", 0.3664, 0.8664, 0], ["Sn", "4a", 0, 0, 0.25]], "relaxed_in": "r²SCAN", "starting_structure": "a calculated one from the Alexandria database"}, "ground_state": {"method": "r²SCAN", "program": "dft", "energy_above_hull_meV_per_atom": 42, "magnetic_order": "ferromagnetic"}, "notes_on_the_results": {"notes": ["The plasma frequency is 2.44 eV in the ab plane and 2.33 along c, with a root mean square of 2.40.", "The resistivity times λ is 20.5 × 10⁻¹⁶ Ω m² in the ab plane and 24.3 along c, with a harmonic mean of 21.6.", "The mean plasma frequency is 1.90 eV for the majority spin and 1.47 eV for the minority spin, which add in squares. In these sums the two spins have 0.37 and 0.33 states per eV and atom, with root-mean-square velocities of 2.57 and 2.10 × 10⁵ m/s. With one relaxation time, the current's spin polarisation is 25%, in favour of the majority spin."]}, "run_times": {"this_property": ["r²SCAN single point with band energies, 7 runs (16 atoms, 7×7×7 k-mesh, spin-polarised): from 16 s (bands at 30 k-points) to 82 s (bands at 320 k-points) on 16 vCPUs, summing to 4.6 min.", "BoltzTraP2, band interpolation and Boltzmann transport, 4 runs (16 atoms): from 6 s (18 bands, 30 irreducible k-points) to 12 s (18 bands, 520 irreducible k-points) on 4 vCPUs (AMD EPYC), summing to 32 s.", "Together these used 76 vCPU-minutes."]}}